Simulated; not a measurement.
{"formula": "Mo2Mn3Fe", "space_group": "P6_3/mmc", "property": "Bader charges", "method": {"name": "r²SCAN, with Bader's analysis of the density", "program": "our DFT code", "known_error": "In our tests on over 100 crystals, our DFT code's and VASP's mean charges of an element differed by 0.01 e in the median, and by about 0.3 e at most, in perchlorates, where our DFT code's match a calculation with all the electrons."}, "notes": ["A Bader charge is not an oxidation state: in a salt it's usually smaller, and in an alloy it also counts how the atoms share the space.", "Our own script averages the atoms' charges, and gives any maximum of the density on a bond between two like atoms of a non-metal or metalloid to those atoms.", "Electrons between the atoms, as in an electride, count as an atom's unless the density has a maximum there.", "The remaining notes are on the crystal's structure and ground state.", "r²SCAN puts the magnetic metals Cr, Fe and Co too low in energy beside many of their compounds, so one that has been made can seem unstable, most of all where that element is among its competing phases.", "r²SCAN can give a metal moments that are too large, or that the real one lacks, and can choose the wrong order."], "caution": "The crystal's structure or ground state is in some doubt; see the notes after the results.", "structure": {"cell": {"a": 4.777, "c": 7.826}, "sites": [["Mo", "4f", "1/3", "2/3", 0.0652], ["Mn", "6h", 0.8296, 0.6592, 0.25], ["Fe", "2a", 0, 0, 0]], "relaxed_in": "r²SCAN", "starting_structure": "a calculated one from the Open Quantum Materials Database"}, "values": {"mean_charges_e": {"Mo": 0.26, "Mn": -0.04, "Fe": -0.38}, "mean_basin_volumes_Å3": {"Mo": 15.5, "Mn": 11.4, "Fe": 12.1}}, "ground_state": {"method": "r²SCAN", "program": "our DFT code", "energy_above_hull_meV_per_atom": 144, "magnetic_order": "ferrimagnetic"}, "notes_on_the_results": {"notes": ["The remaining notes are on the crystal's structure and ground state.", "A non-collinear magnetic order, of which none was calculated, is likely to be lower.", "In its magnetic order, a distortion strains the crystal by up to 1.3% and shifts atoms by up to 0.02 Å, which is averaged out in the structure that is given."]}, "run_times": {"this_property": ["Our DFT code, r²SCAN single point with Bader charges (12 atoms, 576 k-points, spin-polarised): 63 s on 16 vCPUs (AMD EPYC)."]}}